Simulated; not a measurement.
{"molecule": "Hf(NEtMe)", "what": "The cross section and rate for the ionisation of (ethylmethylamido)hafnium by electrons, with its polarisability, in the gas", "formula": "C3H8HfN", "ligands": {"NEtMe": "ethylmethylamido"}, "about": "Each species is calculated as one molecule in vacuum, in its lowest form found. Molecules are chosen to fill series, and some have never been made.", "series": ["The ions of M(NEtMe), in the gas", "The ions of HfX, in the gas", "The ions of HfClₙ(NEtMe), in the gas", "The ions of Hf(NMe2)ₙ(NEtMe), in the gas", "The ions of Hf(NEtMe)ₙ, in the gas"], "method": {"structure": "The lowest form found of the neutral, a doublet, from starts that the learned potential OrbMol-v2 proposed. It was relaxed in ωB97X-D3(BJ), in PySCF.", "cross_section": "The binary-encounter-Bethe (BEB) model of Kim and Rudd (Phys. Rev. A 50, 3954), a formula with no fitted constant, on the binding and kinetic energies of Hartree–Fock orbitals from PySCF 2.15.1. Those are in def2-TZVP. The level with the largest share (81%) of the orbital that ωB97X-D3(BJ)'s ion lacks is moved to ωB97M-V's vertical ionisation energy, as is any that lies above that, and the others keep Hartree–Fock's energies, which are often too deep. The rates depend strongly on those levels, so they're rougher than the peak. It's the total over all the ions that a collision gives, but leaves out excitation followed by autoionisation. Orbitals of like energies are listed together. Atoms beyond Ne have that basis uncontracted, and SBKJC core potentials, after Huo and Kim (Chem. Phys. Lett. 319, 576). Ionisation from those cores is left out.", "on_G₀W₀'s_levels": "The same sum, on ωB97X-D3(BJ)'s orbitals in that basis, with their binding energies from PySCF's G₀W₀ (density-fitted, by analytic continuation), and with no level moved. Each estimates a band of the photoelectron spectrum, without spin–orbit coupling, though beyond about 20 eV a real band often breaks up into satellites. Levels that DFT puts deeper than 40 eV only keep DFT's energies, and are marked so. A level's make-up is Löwdin's, in the free atoms' orbitals. Each spin has levels of its own, which only roughly stand for the ion's multiplets.", "dipole_and_polarisability": "ωB97M-V without its VV10 term, in PySCF, with all electrons in x2c-TZVPPall and diffuse functions. The polarisability is the electronic part alone, from the dipole in small static fields."}, "checks_against_measurements": ["On 1 measured peak cross section of a transition metal's compound, BEB on Hartree–Fock's levels is off by 0.30 Å² (2.0%), but that is too few to judge. BEB on G₀W₀'s levels is off by 9.7%.", "The rates, and the cross sections away from the peak, aren't checked.", "On 23 measured first photoelectron bands of transition metals' compounds (mostly closed shells), G₀W₀ is off by a mean of 0.25 eV (2.6%) and at most 0.7 eV, which passes the limit of 5% that was set beforehand. Their deeper levels aren't checked.", "On 16 measured polarisabilities (of hydrides, halides, three metallocenes and OsO4), ωB97M-V is off by a mean of 0.31 Å³ (3.6%), which passes the limit of 6% that was set beforehand, as do its trends. It had no case like this one, so this counts as unchecked."], "doubts": ["Some of these results are doubtful; see the notes after them."], "vertical_ionisation_energy_eV": {"ωB97M-V": 5.97, "PBE0-D3(BJ)": 5.94, "r²SCAN-D4": 5.91, "B2GP-PLYP-D3(BJ)": 5.92, "CCSD(T)": 5.96}, "Hartree–Fock_orbitals_[binding_eV,kinetic_eV,electrons]": [[6.2, 10.8, 1], [7.0, 14.6, 1], [7.4, 31.9, 1, "moved to the ionisation energy"], [9.6, 39.0, 1], [9.8, 40.7, 1], [12.3, 40.4, 2], [13.5, 32.3, 2], [14.1, 31.0, 2], [14.9, 28.3, 2], [15.3, 31.9, 2], [16.2, 30.3, 2], [17.2, 29.0, 2], [17.7, 26.9, 2], [21.6, 37.8, 2], [24.6, 37.4, 2], [27.4, 37.4, 2], [32.1, 46.5, 2], [43.2, 44.1, 2], [44.8, 43.0, 4], [80.9, 33.1, 2], [306.0, 436.0, 6], [422.6, 601.9, 2]], "BEB_cross_section_Å²": {"8 eV": 1.43, "10 eV": 3.0, "12 eV": 4.42, "15 eV": 6.32, "20 eV": 9.61, "30 eV": 13.8, "50 eV": 16.6, "70 eV": 16.9, "100 eV": 15.9, "200 eV": 12.2, "500 eV": 7.03, "1000 eV": 4.23}, "its_peak": {"eV": 62, "Å²": 16.9}, "BEB_rate_coefficient_for_Maxwellian_electrons_m³_per_s": {"kT = 2 eV": {"value": 3.3e-15, "with_the_methods'_highest_and_lowest_ionisation_energies": [3.3e-15, 3.4e-15]}, "kT = 3 eV": {"value": 1.3e-14, "with_the_methods'_highest_and_lowest_ionisation_energies": [1.3e-14, 1.3e-14]}, "kT = 5 eV": {"value": 4.8e-14, "with_the_methods'_highest_and_lowest_ionisation_energies": [4.8e-14, 4.9e-14]}, "kT = 10 eV": {"value": 1.6e-13, "with_the_methods'_highest_and_lowest_ionisation_energies": [1.6e-13, 1.7e-13]}}, "on_G₀W₀'s_levels": {"G₀W₀_levels_[binding_eV,kinetic_eV,electrons,make-up]": [[5.7, 32.8, 1, "96% Hf 5d"], [6.2, 12.1, 1, "86% Hf 6s"], [6.8, 13.8, 1, "84% Hf 6s"], [8.8, 40.9, 2, "62% N 2p"], [11.3, 41.4, 2, "36% N 2p, 26% C 2p"], [12.7, 32.7, 2, "49% C 2p, 39% H 1s"], [13.2, 31.7, 2, "59% C 2p, 32% H 1s"], [14.0, 29.1, 2, "62% C 2p, 34% H 1s"], [14.2, 32.2, 2, "55% C 2p, 26% H 1s"], [14.9, 31.1, 2, "55% C 2p, 21% H 1s"], [15.8, 30.1, 2, "53% C 2p, 21% N 2p"], [16.2, 27.0, 2, "54% C 2p, 23% H 1s"], [19.3, 38.7, 2, "32% H 1s, 27% C 2p"], [21.8, 38.4, 2, "37% C 2s, 30% H 1s"], [24.0, 38.5, 2, "53% C 2s, 26% H 1s"], [27.3, 47.1, 2, "39% N 2s, 29% C 2s"], [39.6, 43.9, 2, "100% Hf 5p"], [40.6, 43.2, 4, "98% Hf 5p", "DFT's"], [72.7, 33.6, 2, "99% Hf 5s", "DFT's"], [280.0, 435.5, 6, "99% C 1s", "DFT's"], [391.6, 601.4, 2, "100% N 1s", "DFT's"]], "BEB_cross_section_Å²": {"8 eV": 1.5, "10 eV": 3.23, "12 eV": 4.77, "15 eV": 7.04, "20 eV": 10.8, "30 eV": 15.5, "50 eV": 18.5, "70 eV": 18.7, "100 eV": 17.6, "200 eV": 13.4, "500 eV": 7.67, "1000 eV": 4.61}, "its_peak": {"eV": 62, "Å²": 18.8}, "BEB_rate_coefficient_for_Maxwellian_electrons_m³_per_s": {"kT = 2 eV": 3.6e-15, "kT = 3 eV": 1.5e-14, "kT = 5 eV": 5.4e-14, "kT = 10 eV": 1.8e-13}, "agreement": "Its first level, at 5.72 eV, is 2% below ωB97M-V's vertical ionisation energy without its spin–orbit shift. Its peak is 11% above that on Hartree–Fock's levels, and its rate at kT = 3 eV is 9% above theirs."}, "in_ωB97M-V": {"dipole_moment_D": 1.18, "mean_polarisability_Å³": 20.6}, "atoms_in_ωB97X-D3(BJ)_Å": "Hf 0.000 0.000 0.000; C 2.648 2.419 1.834; C 2.104 0.991 1.856; N 0.668 0.895 1.643; C -0.179 1.430 2.689; H 3.743 2.418 1.957; H 2.223 3.027 2.647; H 2.404 2.908 0.878; H 2.601 0.405 1.058; H 2.376 0.494 2.808; H -1.238 1.232 2.447; H -0.069 2.523 2.806; H 0.034 0.956 3.666", "notes_on_the_results": {"doubts": ["In the reference determinant of CCSD(T), Hf(NEtMe)⁺ at the neutral's structure is a mixture of spins (⟨S²⟩ is 0.48, against 0.00 for a pure singlet), which makes CCSD(T) and B2GP-PLYP-D3(BJ) less sure."]}, "run_times": ["ωB97X-D3(BJ) relaxations of a neutral species, with its vibrations, and its single points in four functionals and with spin–orbit coupling, and its ions at that structure, its Hartree–Fock orbitals and its dipole in small fields, in PySCF (13 atoms): 1,077 s on 8 vCPUs (Intel Xeon).", "ωB97X-D3(BJ) single points of a neutral and its cation, with the neutral's Hartree–Fock orbitals and G0W0 levels, in PySCF (13 atoms): 155 s on 4 vCPUs (AMD EPYC)."]}